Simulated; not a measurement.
{"formula": "Mg3Al2Si3O12", "space_group": "Ia-3d", "property": "the elastic constants, and the bulk, shear and Young's moduli", "method": {"name": "small strains, starting from the crystal as relaxed in optB88-vdW", "program": "VASP 6.6.1", "run_in": "optB88-vdW", "as_run": ["VASP strained the relaxed crystal, in optB88-vdW."], "in_general": "The cell is strained slightly along each independent direction, its atoms are relaxed, and the elastic constants are read from the stresses, in the ground state's own method and magnetic order. The moduli are Hill's means for a dense polycrystal at 0 K. They say how a perfect crystal gives at first, and nothing of when it yields or breaks. Our DFT code, VASP or ABINIT gives the forces and stresses, and our own scripts fit the constants to them. Outside our DFT code they also relax the atoms, and they correct VASP's stress for its cutoff."}, "notes": ["VASP strained the relaxed crystal, in optB88-vdW."], "structure": {"cell": {"a": 11.522}, "sites": [["Mg", "24c", 0.125, 0, 0.25], ["Al", "16a", 0, 0, 0], ["Si", "24d", 0.375, 0, 0.25], ["O", "96h", 0.0326, 0.551, 0.3467]], "relaxed_in": "optB88-vdW", "starting_structure": "a measured one from the Crystallography Open Database"}, "values": {"bulk_modulus_in_GPa": 164, "shear_modulus_in_GPa": 87, "Young's_modulus_in_GPa": 222}, "notes_on_the_results": {"notes": ["Elastic constants in GPa (atoms relaxed under strains of about 1%): C₁₁ = 283, C₁₂ = 105, C₄₄ = 85.9.", "A polycrystal, by Hill's mean: bulk modulus 164 GPa, shear modulus 87.1 GPa, Young's modulus 222 GPa, Poisson's ratio 0.27."]}, "run_times": {"this_calculation": ["The learned potential PET-OMat, finite-difference Hessian to precondition DFT's relaxation, 3 runs (80 atoms): 16 to 29 s each on 4 vCPUs (AMD EPYC), summing to 72 s.", "VASP, optB88-vdW relaxation in a fixed cell for the elastic constants, 3 runs (80 atoms, 3×3×3 k-mesh): from 5.2 min (2 steps) to 21 min (4 steps) on 32 vCPUs, summing to 46 min.", "Together these used 24 vCPU-hours."]}}